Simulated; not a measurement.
{"formula": "ZrRhSb", "space_group": "F-43m", "property": "electronic permittivity and Born charges", "method": {"name": "HSE06 perturbation theory, with the ions held, on the structure from r²SCAN", "program": "dft", "known_error": "In our tests of HSE06 on 19 crystals without moments, the electronic permittivity was typically 2% from the measured one, and at worst 35% too low."}, "notes": ["The indices and the reflectance, at normal incidence, hold well below the gap and above the vibrations, and the polarisability is by Clausius and Mossotti's relation.", "The structure's stability wasn't tested in HSE06.", "The values leave out spin–orbit coupling.", "The remaining notes are on the crystal's structure and ground state.", "The gap in r²SCAN is typically 20 to 30% too narrow, by our tests."], "caution": "Some of these results are doubtful; see the notes after them.", "structure": {"cell": {"a": 6.296}, "sites": [["Zr", "4a", 0, 0, 0], ["Rh", "4c", 0.25, 0.25, 0.25], ["Sb", "4b", 0.5, 0.5, 0.5]], "relaxed_in": "r²SCAN", "starting_structure": "a calculated one from the Materials Project"}, "values": {"electronic_permittivity": 14.2, "refractive_index": 3.77, "principal_refractive_indices": [3.769, 3.769, 3.769], "birefringence": 0.0, "reflectance_below_the_gap": 0.337, "electronic_polarisability_Å3_per_formula_unit": 12.1, "electronic_permittivity_tensor": [[14.2, 0, 0], [0, 14.2, 0], [0, 0, 14.2]], "born_charges_e": [{"site": "Zr", "mean": 3.22}, {"site": "Rh", "mean": -4.72}, {"site": "Sb", "mean": 1.5}]}, "ground_state": {"method": "r²SCAN", "program": "dft", "energy_above_hull_meV_per_atom": 0, "magnetic_order": "none"}, "notes_on_the_results": {"notes": ["Where the gap without exact exchange is narrow or closed, as it is here, HSE06's electronic permittivity can be far off."]}, "run_times": {"this_property": ["HSE06 single point (3 atoms, 4×4×4 k-mesh): 5 s on 16 vCPUs (AMD EPYC).", "HSE06 DFPT permittivity and Born charges with their ground state (3 atoms, 4×4×4 k-mesh, further k-points of its own for the field's response): 20 s on 16 vCPUs (Intel Xeon).", "Together these used 6.7 vCPU-minutes."]}}